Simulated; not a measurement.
{"formula": "Sr5Rh2Ag2", "space_group": "Cmce", "property": "orbital make-up of the electronic states", "method": {"name": "r²SCAN, with Löwdin's projections of the states", "program": "our DFT code", "known_error": "In our tests on 61 crystals, our DFT code and VASP agreed within 0.05 eV on a centre and 1 point on a share nine times in ten, but another choice of orbitals often changes a share by 10 to 60% of itself, and typically moves a centre by 0.1 eV, or by 0.3 for an early metal's d and 0.7 for a metal's p."}, "notes": ["Our DFT code projects the states on free atoms' orbitals, made orthogonal by Löwdin's method, and our own script averages over energy, so counts and shares are approximate.", "A shell's centre is the mean energy of the middle 80% of its filled states, over all its element's atoms, and its marks are the means around their 10% and 90% points. Its count includes its share of the bonds, so a formally empty shell has one too.", "Energies are from the Fermi level, and states are counted down to −12 eV. A shell may have gaps between its marks, so its centre is a mean and needn't be a level. Weight in a distant band can pull a mark far out, and the centre too.", "Densities of states are of both spins, and are converged to about 5%, except beside narrow peaks and in dips. Those at the Fermi level are averaged over about 0.1 eV, so beside a steep edge they take in its tail.", "The rest of the states lies in shells that aren't named, such as most elements' outer s, or in no orbital, as between the atoms. Most metals' empty p shells aren't projected on, so their neighbours' counts and shares take in part of that weight.", "The empty d shell of Sr is projected on for the shares, and not for the counts.", "The d shell of Sr is wide enough to take in part of the neighbours' states, so its weight at the Fermi level can be too high."], "structure": {"cell": {"a": 16.379, "b": 8.175, "c": 8.121}, "sites": [["Sr", "4a", 0, 0, 0], ["Sr", "16g", 0.1268, 0.1736, 0.3291], ["Rh", "8f", 0, 0.1144, 0.6122], ["Ag", "8d", 0.2109, 0, 0]], "relaxed_in": "r²SCAN", "starting_structure": "a calculated one from the Alexandria database"}, "values": {"filled_shells": {"Rh 4d": {"electrons_per_atom": 9.0, "centre_eV": -1.45, "lower_mark_eV": -2.3, "upper_mark_eV": -0.6}, "Ag 4d": {"electrons_per_atom": 9.9, "centre_eV": -4.98, "lower_mark_eV": -5.1, "upper_mark_eV": -4.9}}, "states_at_the_fermi_level_per_eV_per_atom": 0.51, "mean_states_per_eV_per_atom_in_ranges_from_the_fermi_level": {"−1.5 to 0 eV": 1.07, "−0.3 to 0 eV": 0.63, "0 to 0.3 eV": 0.49, "0 to 1.5 eV": 0.59}, "shares_at_the_fermi_level_percent": {"Sr 4d": 45, "Rh 4d": 27, "the rest": 28}, "states_at_the_fermi_level_per_eV_per_atom_of_its_element": {"Sr 4d": 0.41, "Rh 4d": 0.63, "Ag 4d": 0.01}}, "ground_state": {"method": "r²SCAN", "program": "our DFT code", "energy_above_hull_meV_per_atom": 59, "magnetic_order": "none"}, "notes_on_the_results": {"notes": ["Within 1.5 eV of the Fermi level the density of states, per eV and atom and averaged over about 0.1 eV, is highest (1.97) at −1.25 eV. It stays above half of that from −1.78 to −1.12 eV, which reaches beyond those 1.5 eV. Within 1.5 eV of the Fermi level it is lowest (0.40) at −1.00 eV."]}, "run_times": {"this_property": ["Our DFT code, r²SCAN single point with density of states, 2 runs (18 atoms, 5×5×5 k-mesh, 648-point k-mesh for the density of states): 48 to 52 s each on 16 vCPUs (AMD EPYC).", "Of these, the runs added for the analysis of the shells (methods run: r²SCAN) used 14 vCPU-minutes.", "Of these, the runs added for the analysis of the Fermi level (methods run: r²SCAN) used 13 vCPU-minutes.", "A calculation may also rest on runs that weren't added for it."]}}